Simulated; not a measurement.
{"formula": "Tl2BrCl", "space_group": "P4/mmm", "property": "spin–orbit splittings at the band edges", "method": {"name": "r²SCAN with spin–orbit coupling", "program": "dft", "known_error": "In our tests on 11 semiconductors with no atom heavier than tellurium, r²SCAN's split-off energies were typically 5% under the measured ones (in Carrier and Wei, arXiv:cond-mat/0403409), while its gaps are usually too narrow, and its spin splittings have had only one test against measurement (Sakano et al., arXiv:1205.3005)."}, "notes": ["The bands, and so the gap, were made self-consistent with spin–orbit coupling, with no atom moved.", "The crystal has an inversion, which with time reversal keeps every level twofold, so no band's spins are split.", "The remaining notes are on the crystal's structure and ground state.", "Without spin–orbit coupling, the gap in r²SCAN+rVV10 of a halide of Tl or Pb is typically about 10% too narrow.", "With spin–orbit coupling a gap in r²SCAN+rVV10 is usually too narrow, so it needn't be nearer the real one than the gap without."], "caution": "The crystal's structure or ground state is in some doubt; see the notes after the results.", "structure": {"cell": {"a": 4.59, "c": 6.493}, "sites": [["Tl", "1a", 0, 0, 0], ["Tl", "1d", 0.5, 0.5, 0.5], ["Br", "1b", 0, 0, 0.5], ["Cl", "1c", 0.5, 0.5, 0]], "relaxed_in": "r²SCAN+rVV10", "starting_structure": "a calculated one from the Open Quantum Materials Database"}, "values": {"r²SCAN_gap_without_the_coupling_eV": 2.31, "r²SCAN_gap_with_the_coupling_eV": 2.06, "valence_top_at": "R", "conduction_bottom_at": "R", "valence_spin_splitting_meV": 0, "valence_spin_splitting_coefficient_α_eV_Å": 0, "conduction_spin_splitting_meV": 0, "conduction_spin_splitting_coefficient_α_eV_Å": 0}, "ground_state": {"method": "r²SCAN+rVV10", "program": "dft", "energy_above_hull_meV_per_atom": 45, "magnetic_order": "none"}, "notes_on_the_results": {"notes": ["Without the coupling, neither edge is a threefold level that lies clear of the other bands, so no split-off energy is given.", "The remaining notes are on the crystal's structure and ground state.", "Another structure of this formula, one from Alexandria in space group R-3m, lies 8 meV per atom below the crystal."]}, "run_times": {"this_property": ["r²SCAN single point, 2 runs (4 atoms): 6 s (64 k-points) and 6 s (256 k-points) on 4 vCPUs.", "r²SCAN single point with band energies, 2 runs (4 atoms, 64 k-points): 6 s (bands at 12 k-points) and 13 s (bands at 66 k-points) on 4 vCPUs.", "r²SCAN+SOC single point with band energies (4 atoms, 64 k-points, with a search for the band edges over many further k-points): 6 s on 16 vCPUs (AMD EPYC).", "Together these used 3.7 vCPU-minutes."]}}